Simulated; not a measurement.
{"formula": "C10H10CaO8S2", "space_group": "P-1", "property": "refractive index and optical absorption", "method": {"name": "r²SCAN+rVV10 by independent particles, moved to HSE06's gap, without excitons, local fields, phonons or spin–orbit coupling", "program": "dft", "known_error": "In our tests on 54 crystals with direct gaps over 1.2 eV, it missed the refractive index measured below the gap by 3% on average, while Abbe numbers were about a quarter too high, and absorption near the edge was often only half the measured."}, "notes": ["Local fields would lower the index and the absorption most for light polarised perpendicular to its layers. In our tests on four layered semiconductors, that index less the one within the layers was 0.2 to 0.6 too high, so a large birefringence may be half the real one, and a small one many times too small or of the wrong sign.", "The onsets share the error of HSE06's gap. In our tests on 150 semiconductors to which it gave 1 to 4 eV, HSE06 missed the measured gap by 0.3 eV on average, and was up to about 1 eV too narrow in ionic ones.", "Coordinates of k are in the reciprocal axes of the conventional cell.", "The remaining notes are on the crystal's structure and ground state.", "The gap in r²SCAN+rVV10 is typically 20 to 30% too narrow, by our tests."], "structure": {"cell": {"a": 7.77, "b": 8.064, "c": 11.219, "alpha": 73.62, "beta": 82.95, "gamma": 84.25}, "sites": [["Ca", "2i", 0.2263, 0.2418, 0.0031], ["H", "2i", 0.0414, 0.9104, 0.1283], ["H", "2i", 0.0499, 0.7803, 0.6905], ["H", "2i", 0.067, 0.9234, 0.8541], ["H", "2i", 0.1438, 0.7676, 0.3099], ["H", "2i", 0.155, 0.9166, 0.4694], ["H", "2i", 0.3379, 0.5974, 0.8707], ["H", "2i", 0.3624, 0.2944, 0.6878], ["H", "2i", 0.3785, 0.4518, 0.4621], ["H", "2i", 0.4629, 0.2984, 0.3042], ["H", "2i", 0.503, 0.4687, 0.8674], ["C", "2i", 0.0204, 0.4476, 0.3467], ["C", "2i", 0.0297, 0.5405, 0.4363], ["C", "2i", 0.0442, 0.7134, 0.6201], ["C", "2i", 0.0959, 0.7063, 0.4052], ["C", "2i", 0.1031, 0.7901, 0.4949], ["C", "2i", 0.4023, 0.225, 0.618], ["C", "2i", 0.412, 0.3136, 0.4904], ["C", "2i", 0.442, 0.0492, 0.654], ["C", "2i", 0.4608, 0.227, 0.4014], ["C", "2i", 0.4953, 0.9535, 0.5649], ["O", "2i", 0.0161, 0.3055, 0.8585], ["O", "2i", 0.0516, 0.03, 0.1279], ["O", "2i", 0.0736, 0.4058, 0.1246], ["O", "2i", 0.2762, 0.5758, 0.1843], ["O", "2i", 0.2738, 0.8241, 0.8308], ["O", "2i", 0.3654, 0.0743, 0.8802], ["O", "2i", 0.377, 0.475, 0.8858], ["O", "2i", 0.4227, 0.1568, 0.1507], ["S", "2i", 0.0971, 0.536, 0.188], ["S", "2i", 0.4135, 0.9407, 0.8154]], "relaxed_in": "r²SCAN+rVV10", "starting_structure": "a measured one from the Crystallography Open Database"}, "values": {"refractive_index_at_long_wavelengths": 1.74, "electronic_permittivity": 3.04, "refractive_index_at_589_nm": 1.8, "refractive_index_at_589_nm_by_polarisation": {"at 9° from a": 1.59, "at 38° from c": 1.85, "at 20° from b": 1.94}, "birefringence_at_long_wavelengths": 0.287, "birefringence_at_589_nm": 0.342, "abbe_number": 17, "onset_of_direct_absorption_at_1_per_μm_eV": 3.72, "onset_above_band_gap_eV": 0.0, "onset_of_direct_absorption_at_10_per_μm_eV": 4.01, "direct_absorption_at_589_nm_per_μm": 0, "efficiency_of_an_ideal_solar_cell_0.5_μm_thick_by_direct_absorption_percent": 0.5}, "ground_state": {"method": "r²SCAN+rVV10", "program": "dft", "energy_above_hull_meV_per_atom": 166, "magnetic_order": "none"}, "notes_on_the_results": {"notes": ["Every transition is moved up by 0.68 eV, which makes the least direct gap 3.72 eV, as in HSE06. That is also its band gap.", "The transition across r²SCAN+rVV10's least direct gap, at the zone-boundary point k = (0, 0, 0.5), is weak: its Kane energy 2|p|²/m is 0.67 eV, as a mean over polarisations. The first transition at that point whose mean Kane energy is 1 eV or more lies 0.63 eV higher.", "Some polarisation reaches 1 per μm at 3.72 eV, and at 4.03 eV all of them do, a spread of 0.31 eV. The first polarisation lies at 25° from c and the last at 9° from a, 88° apart.", "Up to 11 eV, the mean ε₂, smoothed by 0.1 eV, has peaks of 2.2 at 4.2 eV, 5.5 at 5.1 eV, 2.5 at 5.9 eV and 2.5 at 6.9 eV."]}, "run_times": {"this_property": ["HSE06 single point with band energies (62 atoms, 12 k-points, bands at 6 k-points): 30 s on 32 vCPUs (AMD EPYC).", "r²SCAN+rVV10 single point with independent-particle optics (62 atoms, 32 k-points, 287 bands, k·p interpolation between the k-points): 73 s on 16 vCPUs (AMD EPYC).", "r²SCAN+rVV10 single point with independent-particle optics (62 atoms, 32 k-points, 1 k-point for the optics, 99 empty bands): 51 s on 16 vCPUs (AMD EPYC).", "Together these used 49 vCPU-minutes."]}}